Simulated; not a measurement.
{"formula": "CaMoF5", "space_group": "P2_1/c", "property": "electric field gradients and quadrupole couplings", "method": {"name": "r²SCAN+U (U = 2.7 eV on Mo)", "program": "dft", "known_error": "In our tests on 74 crystals, none a known magnet or with a U, 83 quadrupole couplings lay typically 10% from the measured ones, but small ones can be far off, and in four salts with nearly degenerate d orbitals Fe's Mössbauer splittings were mostly 1.6 to 3 times too large."}, "notes": ["The gradients are for atoms at rest. Vzz is the tensor's principal value of largest size. A coupling is the size of eQVzz/h, for the isotope's tabulated quadrupole moment Q (Stone, IAEA, INDC(NDS)-0833, 2021). A site's number counts its element's sites in the structure's order.", "The gradients are those of the magnetic state, whose order, uneven filling of the orbitals or slight distortion can give a site a gradient or an asymmetry that the structure's symmetry forbids. Where it makes a site's atoms differ, the largest is given. An NQR line leaves out the hyperfine field of that order, which would split it.", "The remaining notes are on the crystal's structure and ground state.", "The gap in r²SCAN+U may be too narrow, but a U on Mo or W can also open a gap in a crystal that is really a metal.", "r²SCAN+U can choose the wrong magnetic order, or give one to a crystal that really has none."], "caution": "The crystal's structure or ground state is in some doubt; see the notes after the results.", "values": {"sites": {"Ca": {"Vzz_1e21_V_per_m2": -3.09, "asymmetry": 0.56, "Vzz_axis": "towards a neighbouring F", "isotope": "43Ca", "quadrupole_coupling_size_MHz": 3.05, "highest_NQR_line_MHz": 0.632}, "Mo": {"Vzz_1e21_V_per_m2": 7.75, "asymmetry": 0.17, "isotope": "95Mo", "quadrupole_coupling_size_MHz": 4.12, "highest_NQR_line_MHz": 1.23}, "F1": {"Vzz_1e21_V_per_m2": 6.38, "asymmetry": 0.63}, "F2": {"Vzz_1e21_V_per_m2": 6.95, "asymmetry": 0.69}, "F3": {"Vzz_1e21_V_per_m2": 9.04, "asymmetry": 0.02}, "F4": {"Vzz_1e21_V_per_m2": 8.73, "asymmetry": 0.66}, "F5": {"Vzz_1e21_V_per_m2": 8.72, "asymmetry": 0.1}}}, "structure": {"cell": {"a": 5.531, "b": 10.665, "c": 7.755, "beta": 109.42}, "sites": [["Ca", "4e", 0.0313, 0.0172, 0.2538], ["Mo", "4e", 0.3914, 0.2452, 0.6015], ["F", "4e", 0.0907, 0.1167, 0.5547], ["F", "4e", 0.1436, 0.1058, -0.0009], ["F", "4e", 0.3019, 0.6413, 0.3561], ["F", "4e", 0.3636, 0.1803, 0.343], ["F", "4e", 0.3776, 0.5974, 0.7959]], "relaxed_in": "r²SCAN+U (U = 2.7 eV on Mo)", "starting_structure": "a calculated one from the Alexandria database"}, "ground_state": {"method": "r²SCAN+U", "program": "dft", "energy_above_hull_meV_per_atom": 37, "magnetic_order": "ferromagnetic", "kind_of_order_is_decided_in_this_method": false}, "notes_on_the_results": {"notes": ["The remaining notes are on the crystal's structure and ground state.", "Another structure of this formula, one from the Materials Project in space group C2/c, lies 5 meV per atom below the crystal.", "The magnetic order is undecided, since the lowest states are too close to rank with confidence.", "The gap depends on the order: in r²SCAN+U and on the same k-points, another state, with opposed spins and no net moment, has a gap that is 0.09 eV wider."]}, "run_times": {"this_property": ["r²SCAN+U single point with electric field gradients (28 atoms, 96 k-points, spin-polarised): 71 s on 16 vCPUs (AMD EPYC)."]}}